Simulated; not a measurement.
{"formula": "MnGeTeO6", "space_group": "P312", "property": "band gap and magnetic moments under pressure", "method": {"name": "r²SCAN+U (U = 1.7 eV on Mn), from cells of slightly less and more volume with the shape and atoms relaxed, at 0 K", "program": "dft", "known_error": "In our tests of r²SCAN on nine mostly stiff crystals without moments, the gap's dE/d ln V was on average 1.0 eV from the measured one and its dE/dP 7 meV per GPa, though a soft crystal's error per GPa can be many times that, and those tests say nothing of a magnet's slopes."}, "notes": ["The slopes leave out spin–orbit coupling, which can change them.", "The remaining notes are on the crystal's structure and ground state.", "In our tests on oxides of divalent Mn or Ni, the gap in r²SCAN with a U was mostly too narrow, by up to 1.8 eV.", "r²SCAN+U can choose the wrong magnetic order, or give one to a crystal that really has none."], "values": {"gap_slope_with_pressure_meV_per_GPa": -22.3, "gap_slope_with_log_volume_eV": 2.85, "least_direct_gap_slope_with_log_volume_eV": 2.94, "log_moment_slope_with_log_volume": 0.05, "hydrostatic_bulk_modulus_GPa": 128}, "structure": {"cell": {"a": 5.012, "c": 4.697}, "sites": [["Mn", "1a", 0, 0, 0], ["Ge", "1d", "1/3", "2/3", 0.5], ["Te", "1f", "2/3", "1/3", 0.5], ["O", "6l", 0.0045, 0.3655, 0.7235]], "relaxed_in": "r²SCAN+U (U = 1.7 eV on Mn)", "starting_structure": "a calculated one from the Open Quantum Materials Database"}, "ground_state": {"method": "r²SCAN+U", "program": "dft", "energy_above_hull_meV_per_atom": 0, "band_gap_eV": 2.24, "band_gap_with_spin_orbit_eV": 2.25, "magnetic_order": "antiferromagnetic"}, "notes_on_the_results": {"notes": ["With 2% less and more volume (steps of 0.02 in ln V), and the shape and atoms relaxed, in the same magnetic order, the pressure changes by +2.69 and −2.42 GPa, which is a bulk modulus of 128 GPa. Each 1% of volume changes a by 0.18% and c by 0.64%.", "The r²SCAN+U gap changes by −57 meV when squeezed and by +57 meV when stretched, so dE/d ln V is 2.85 eV and dE/dP is −22.3 meV per GPa.", "The least direct gap changes by −59 meV when squeezed and by +58 meV when stretched, so its dE/d ln V is 2.94 eV and its dE/dP is −23.0 meV per GPa.", "The integral of the spin density's size, which is 0.55 μB per atom, changes by −0.11% when squeezed and by +0.10% when stretched, so d ln m/d ln V is 0.05."]}, "run_times": {"this_property": ["r²SCAN+U relaxation in a fixed cell, 7 runs (36 atoms, 120 k-points, spin-polarised): from 2.0 min (2 steps) to 4.0 min (5 steps) on 16 vCPUs (AMD EPYC), summing to 22 min.", "r²SCAN+U single point with band energies, 3 runs (36 atoms, 120 k-points, spin-polarised): from 72 s (bands at 39 k-points) to 77 s (bands at 38 k-points) on 16 vCPUs (AMD EPYC), summing to 3.8 min.", "Together these used 7.0 vCPU-hours."]}}